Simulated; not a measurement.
{"formula": "Mg14AlSi", "space_group": "Amm2", "property": "electric field gradients and quadrupole couplings", "method": {"name": "r²SCAN", "program": "dft", "known_error": "In our tests on 74 crystals, 83 quadrupole couplings of various elements lay typically 10% from the measured ones, and within 25% four times in five, though small ones can be far off."}, "notes": ["The gradients are for atoms at rest. Vzz is the tensor's principal value of largest size. A coupling is the size of eQVzz/h, for the isotope's tabulated quadrupole moment Q (Stone, IAEA, INDC(NDS)-0833, 2021). A site's number counts its element's sites in the structure's order."], "caution": "Some of these results are doubtful; see the notes after them.", "values": {"sites": {"Mg1": {"Vzz_1e21_V_per_m2": -0.11, "asymmetry": 0.8, "isotope": "25Mg", "quadrupole_coupling_size_MHz": 0.514, "highest_NQR_line_MHz": 0.141}, "Mg2": {"Vzz_1e21_V_per_m2": -0.16, "asymmetry": 0.12, "isotope": "25Mg", "quadrupole_coupling_size_MHz": 0.774, "highest_NQR_line_MHz": 0.231}, "Mg3": {"Vzz_1e21_V_per_m2": null}, "Mg4": {"Vzz_1e21_V_per_m2": 0.34, "asymmetry": 0.64, "isotope": "25Mg", "quadrupole_coupling_size_MHz": 1.64, "highest_NQR_line_MHz": 0.46}, "Mg5": {"Vzz_1e21_V_per_m2": 0.33, "asymmetry": 0.52, "isotope": "25Mg", "quadrupole_coupling_size_MHz": 1.57, "highest_NQR_line_MHz": 0.449}, "Mg6": {"Vzz_1e21_V_per_m2": -0.55, "asymmetry": 0.95, "isotope": "25Mg", "quadrupole_coupling_size_MHz": 2.66, "highest_NQR_line_MHz": 0.709}, "Mg7": {"Vzz_1e21_V_per_m2": 0.22, "asymmetry": 0.91, "isotope": "25Mg", "quadrupole_coupling_size_MHz": 1.08, "highest_NQR_line_MHz": 0.29}, "Al": {"Vzz_1e21_V_per_m2": 1.81, "asymmetry": 0.29, "Vzz_axis": "along b (towards a neighbouring Si)", "isotope": "27Al", "quadrupole_coupling_size_MHz": 6.41, "highest_NQR_line_MHz": 1.89}, "Si": {"Vzz_1e21_V_per_m2": 0.74, "asymmetry": 0.34}}}, "structure": {"cell": {"a": 10.076, "b": 6.305, "c": 10.762}, "sites": [["Mg", "2a", 0, 0, 0], ["Mg", "2a", 0, 0, 0.4993], ["Mg", "4c", 0.2514, 0, 0.6682], ["Mg", "4c", 0.2546, 0, 0.1679], ["Mg", "4d", 0, 0.2491, 0.2525], ["Mg", "4e", 0.5, 0.2493, 0.7459], ["Mg", "8f", 0.2645, 0.2481, 0.9215], ["Al", "2b", 0.5, 0, 0.5037], ["Si", "2b", 0.5, 0, 0.0058]], "relaxed_in": "r²SCAN", "starting_structure": "a calculated one from the Alexandria database"}, "ground_state": {"method": "r²SCAN", "program": "dft", "energy_above_hull_meV_per_atom": 82, "magnetic_order": "none"}, "notes_on_the_results": {"notes": ["In 10²¹ V/m², Vzz comes out as +0.17 (asymmetry 0.57) at Mg3. That isn't given as a value, since it changes much with the k-points.", "By Löwdin's projections, Al's p orbital along the axis of Vzz holds 0.80 electrons, and the two across it 1.22 each on average. These counts move charge from anions to cations, so they compare only between sites with like neighbours, and to about 0.03 electron. In our tests such counts followed large changes of a gradient, but not always those of about 10%.", "At Mg1, Mg2, Mg4, Mg5, Mg6, Mg7 and Si, a coarser mesh of k-points may change the gradient by up to a quarter, or by 0.04 × 10²¹ V/m² where it is small.", "Where the asymmetry is near 1, Vzz's sign and axis say little.", "The remaining notes are on the crystal's structure and ground state.", "Another structure of this formula, one from the Materials Project in space group P-6m2, lies 6 meV per atom below the crystal."]}, "run_times": {"this_property": ["r²SCAN single point with electric field gradients, 2 runs (16 atoms): 10 s (288 k-points) and 18 s (600 k-points) on 16 vCPUs (AMD EPYC).", "r²SCAN single point (16 atoms, 640 k-points): 32 s on 16 vCPUs (AMD EPYC).", "Together these used 16 vCPU-minutes."]}}